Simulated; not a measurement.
{"formula": "Li6NiCo(CO3)2(PO4)2", "space_group": "Pm", "property": "orbital make-up of the electronic states", "method": {"name": "r²SCAN+U (U = 2.4 eV on Ni and 2.3 eV on Co), with Löwdin's projections of the states", "program": "our DFT code", "known_error": "In our tests on eleven compounds of Cr to Ni, VASP's U, which acts on other orbitals than our DFT code's, gave the d states 1 to 9 points more of the valence edge, in one made the lowest empty state another band's, and moved the d states' centre up by up to 0.4 eV and the anion's p down by up to 0.6 in the five where those were compared, while another choice of orbitals often changes a share by 10 to 60% of itself."}, "notes": ["Our DFT code projects the states on free atoms' orbitals, made orthogonal by Löwdin's method, and our own script averages over energy, so counts and shares are approximate.", "A shell's centre is the mean energy of the middle 80% of its filled states, over all its element's atoms, and its marks are the means around their 10% and 90% points. Its count includes its share of the bonds, so a formally empty shell has one too.", "What a shell has below the lowest energy that is counted, as in the 2s bands of N, O and F, is left out, so its count can be short.", "Energies are from the valence-band top, and states are counted down to −12 eV. A shell may have gaps between its marks, so its centre is a mean and needn't be a level. Weight in a distant band can pull a mark far out, and the centre too.", "The U lowers the filled states of the shell that it acts on and raises the empty ones, so these figures depend on its size.", "The shares of the highest filled and the lowest empty state are means over any states that are degenerate with them. Those within 0.3 eV can differ, since a flatter band nearby can outweigh that state.", "The rest of the states lies in shells that aren't named, such as most elements' outer s, or in no orbital, as between the atoms. Most metals' empty p shells aren't projected on, so their neighbours' counts and shares take in part of that weight.", "The remaining notes are on the crystal's structure and ground state.", "In our tests on oxides, the gap in r²SCAN with a U missed measured ones by 0.5 eV on average, and was about as often too wide as too narrow.", "r²SCAN+U can choose the wrong magnetic order, or give one to a crystal that really has none."], "caution": "The crystal's structure or ground state is in some doubt; see the notes after the results.", "structure": {"cell": {"a": 4.912, "b": 6.348, "c": 8.355, "beta": 96}, "sites": [["Li", "1a", 0, 0, 0], ["Li", "1b", 0.4093, 0.5, 0.2077], ["Li", "2c", 0.4712, 0.2362, 0.8306], ["Li", "2c", 0.9408, 0.2658, 0.3776], ["Ni", "1a", 0.4152, 0, 0.4348], ["Co", "1b", 0.9912, 0.5, 0.7719], ["C", "1a", 0.5272, 0, 0.1457], ["C", "1b", 0.8804, 0.5, 0.0645], ["P", "1a", 0.9387, 0, 0.6914], ["P", "1b", 0.4759, 0.5, 0.5138], ["O", "1a", 0.0459, 0, 0.5268], ["O", "1a", 0.2761, 0, 0.1746], ["O", "1a", 0.5972, 0, 0.0019], ["O", "1a", 0.6215, 0, 0.667], ["O", "1a", 0.7108, 0, 0.2689], ["O", "1b", 0.1309, 0.5, 0.0356], ["O", "1b", 0.372, 0.5, 0.6793], ["O", "1b", 0.6955, 0.5, 0.9418], ["O", "1b", 0.7932, 0.5, 0.536], ["O", "1b", 0.8108, 0.5, 0.2082], ["O", "2c", 0.0431, 0.1875, 0.7988], ["O", "2c", 0.3692, 0.3117, 0.4081]], "relaxed_in": "r²SCAN+U (U = 2.4 eV on Ni and 2.3 eV on Co)", "starting_structure": "a calculated one from the Materials Project"}, "values": {"filled_shells": {"Ni 3d": {"electrons_per_atom": 8.2, "centre_eV": -2.55, "lower_mark_eV": -5.3, "upper_mark_eV": -1.0}, "Co 3d": {"electrons_per_atom": 7.2, "centre_eV": -2.09, "lower_mark_eV": -5.1, "upper_mark_eV": -0.1}, "C 2p": {"electrons_per_atom": 1.4, "centre_eV": -6.37, "lower_mark_eV": -6.9, "upper_mark_eV": -5.3}, "P 3p": {"electrons_per_atom": 1.1, "centre_eV": -5.77, "lower_mark_eV": -6.8, "upper_mark_eV": -3.3}, "O 2p": {"electrons_per_atom": 5.0, "centre_eV": -3.55, "lower_mark_eV": -7.2, "upper_mark_eV": -1.1}}, "shares_within_0.3_eV_of_the_valence_band_top_percent": {"Co 3d": 57, "O 2p": 40, "the rest": 2}, "shares_within_0.3_eV_of_the_conduction_band_bottom_percent": {"Co 3d": 47, "Ni 3d": 43, "O 2p": 6, "P 3p": 1, "the rest": 3}, "shares_of_the_highest_filled_state_percent": {"Co 3d": 79, "O 2p": 19, "the rest": 1}, "shares_of_the_lowest_empty_state_percent": {"Co 3d": 91, "O 2p": 3, "Ni 3d": 3, "the rest": 2}}, "ground_state": {"method": "r²SCAN+U", "program": "our DFT code", "energy_above_hull_meV_per_atom": 52, "magnetic_order": "antiferromagnetic"}, "notes_on_the_results": {"notes": ["The remaining notes are on the crystal's structure and ground state.", "The electrons with a U may settle in several states, and this is the lowest that a search found in this cell."]}, "run_times": {"this_property": ["Our DFT code, r²SCAN+U single point with density of states (52 atoms, 45 k-points, 432-point k-mesh for the density of states, spin-polarised): 25 min on 16 vCPUs (Intel Xeon)."]}}